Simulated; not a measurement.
{"formula": "Li2AgZnF8", "space_group": "Cmmm", "property": "magnetic ground state among collinear orders", "method": {"name": "r²SCAN", "program": "dft", "known_error": "On oxides and halides that come out as metals without a U in our tests, it told rightly whether a magnet has a net moment or is an antiferromagnet in 25 of 44, and gave moments to 32 of 38 that have no magnetic order. Its competing phases and elements may have used any of our builds. Put on one zero, their energies agreed within 0.13 meV per atom in nine of ten, but about one magnetic run in fifty ended in another state."}, "notes": ["The moments are spins alone, and a site's is that within a sphere whose radius is about 0.4 of its atom's shortest bond.", "A label such as F2 counts that element's sites, in the structure's order.", "Without a U, r²SCAN can turn an insulating oxide or halide with moments into a metal.", "r²SCAN can give a metal moments that are too large, or that the real one lacks, and can choose the wrong order."], "caution": "Some of these results are doubtful; see the notes after them.", "structure": {"cell": {"a": 6.315, "b": 6.639, "c": 6.375}, "sites": [["Li", "4k", 0, 0, 0.2721], ["Ag", "2b", 0.5, 0, 0], ["Zn", "2c", 0.5, 0, 0.5], ["F", "4g", 0.1938, 0, 0], ["F", "4h", 0.2014, 0, 0.5], ["F", "8n", 0, 0.3031, 0.2477]], "relaxed_in": "r²SCAN", "starting_structure": "a calculated one from the Alexandria database"}, "values": {"magnetic_order": "ferromagnetic", "kind_of_order_is_decided_in_this_method": false, "net_moment_μB_per_formula_unit": 1.48, "magnetisation_T": 0.13, "site_moments_μB": {"Ag": 0.54, "Zn": 0.09, "F2": 0.07, "F3": 0.16}, "spin_polarisation_at_fermi_level_percent": -16, "list_of_orders": [{"order": "spins opposed in half of the Ag–Ag pairs at 4.58 Å, none at 6.32 Å and none at 6.37 Å", "energy_meV_per_magnetic_atom": -0.2}, {"order": "parallel spins", "energy_meV_per_magnetic_atom": 0}, {"order": "spins opposed in all of the Ag–Ag pairs at 4.58 Å, none at 6.32 Å and none at 6.37 Å", "energy_meV_per_magnetic_atom": 0.5}, {"order": "spins opposed in none of the Ag–Ag pairs at 4.58 Å, none at 6.32 Å and all at 6.37 Å", "energy_meV_per_magnetic_atom": 12.9}]}, "ground_state": {"method": "r²SCAN", "program": "dft", "energy_above_hull_meV_per_atom": 28}, "notes_on_the_results": {"notes": ["By their coarse meshes of k-points, the list's energies can be several meV off.", "The polarisation is averaged over about 0.1 eV, and is negative since it favours the minority spin.", "The crystal's relaxation began in space group C2/m with 12 atoms in the primitive cell, and ended within 0.03 Å of the higher symmetry of space group Cmmm.", "The magnetic order is undecided, since the lowest states are too close to rank with confidence. One of them has opposed spins and no net moment, and the values are for another.", "This is the lowest state found from 12 collinear starts. The list's distances and energies, per Ag, are from rougher runs with fewer k-points, on the structure relaxed from parallel spins. With the two compared states relaxed and with the full k-points, the best other state of short period (spins opposed in all of the pairs at 4.58 Å, none at 6.32 Å and none at 6.37 Å) lies 0.9 meV per Ag higher. An order that turns over less often, as with two layers up and two down, or unevenly, as with one spin in four, lies closer to parallel spins, at +0.7 meV per Ag with the full k-points, but isn't counted as the best other state. The list leaves out further states, from +14.6 up.", "It isn't a half-metal: the minority spin has a gap of 0.43 eV, but the Fermi level lies 0.08 eV below it."]}}